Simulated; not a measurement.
{"material": "amorphous La₄₃Al₃₇Hf₂₀ oxide", "nominal_atomic_percent": {"Al": 14.23, "Hf": 7.69, "La": 16.54, "O": 61.54}, "how_its_cells_were_made": "The learned potential PET-MAD-S 1.6 cooled 6 melts of about 98 atoms (starting temperature 3600 to 4400 K) at 79 to 97 K/ps, with its pressure corrected to DFT's, to 45% of their starting temperature, and then to 300 K in a few ps. VASP, in r²SCAN+rVV10 without spin, then relaxed each glass's atoms and volume at 0 K. Springs kept the hot anions from pairing. So fast a quench leaves more disorder than a real glass has, and the composition may really crystallise or unmix.", "cells": 6, "density": {"method": "The volume that VASP's r²SCAN+rVV10 gave after the learned potential's quench.", "known_error": "It was 4% from the measured density (root mean square) in 45 oxide glasses and dense films.", "g_per_cm3": 5.91}, "thermal_conductivity": {"method": "Calculated by the harmonic theory of Allen and Feldman, in r²SCAN+rVV10 without spin, by our plane-wave PAW DFT code. That relaxed each cell's atoms again at its volume, to 0.003 eV/Å, and found its force constants by perturbation theory, at 500 eV and Γ. They were interpolated to 4×4×4 wavevectors, with the long-ranged forces of the Born charges. A mode's diffusivity sums its couplings to the others by the heat flux, and we gave that sum's delta function a Gaussian's standard deviation of 1 to 1.2 meV, which is four spacings of the lower half of the modes. The modes have Bose–Einstein statistics, and the structure is frozen at every temperature. Anharmonicity, the long free paths of sound waves, any electrons' heat and a film's interfaces are left out.", "known_error": "It usually reads low, and it failed its check on films. For about 55 bulk oxide glasses at room temperature, it gave a median 0.8 of the measured value, and 0.65 to 1.1 for eight in ten. About a quarter of those were measured as diffusivities, which we multiplied by our own heat capacities. For 19 oxide and nitride films the median was 0.8 too, but that range was 0.5 to 1.6, and it predicted the changes between one laboratory's films no better than assuming none. In–Zn and In–Ga–Zn oxides read 0.45 to 0.75, and no oxide of Hf or Zr could be checked. Other temperatures are nearly unchecked, and the cold values can be much lower still, as Si₃N₄'s was at 100 K.", "numerical_tests": "In tests on three to fourteen oxide cells each, other k-points, a higher cutoff or HSE06 moved the value at 300 K by under 2%. Twice the atoms moved Al₂O₃'s by 2%, and SiO₂'s by −1 ± 8%. VASP's force constants, with our own sum, agreed within 3% in two cells.", "cautions": ["Some of these results are doubtful; see the notes after them."], "at_300_k_w_per_m_k": 0.746, "its_standard_error_over_the_cells": 0.008, "by_cell_at_300_k_w_per_m_k": {"1": 0.736, "2": 0.726, "3": 0.732, "4": 0.773, "5": 0.765, "6": 0.741}, "thermal_diffusivity_at_300_k_mm2_per_s": 0.337, "by_temperature_w_per_m_k": {"100 K": 0.381, "150 K": 0.522, "200 K": 0.623, "250 K": 0.695, "300 K": 0.746, "400 K": 0.809, "500 K": 0.844, "600 K": 0.865}, "notes_on_the_results": {"cautions": ["In cell 4, some interpolated modes away from Γ are imaginary, and are left out."]}}, "minimum_thermal_conductivity": {"method": "Cahill and Pohl's formula, for comparison, with the speeds of sound from Voigt's averages of VASP's r²SCAN+rVV10 elastic constants. For those a learned potential proposed how the ions follow a strain.", "known_error": "For about 75 oxides and nitrides, the value at 300 K was a median 1.0 times the measured one, and 0.7 to 1.6 for eight in ten. Such cells' Young's moduli average about a fifth under the measured ones, so the speeds are probably a tenth low.", "longitudinal_and_transverse_speeds_km_per_s": [4.78, 2.43], "at_300_k_w_per_m_k": 0.83, "at_high_temperature_w_per_m_k": 0.92}, "thermodynamics": {"method": "Our harmonic sums over the same r²SCAN+rVV10 modes of our DFT code, at constant volume.", "known_error": "They weren't checked against measurements. They leave out anharmonicity, expansion, the glass transition and the configurational entropy.", "heat_capacity_j_per_g_k": {"100 K": 0.164, "150 K": 0.24, "200 K": 0.298, "250 K": 0.342, "300 K": 0.374, "400 K": 0.416, "500 K": 0.441, "600 K": 0.456}, "vibrational_entropy_at_300_k_j_per_k_and_mole_of_atoms": 20.8, "zero_point_energy_mev_per_atom": 67.9}, "vibrations": {"method": "Our sums over the same harmonic r²SCAN+rVV10 modes and Allen–Feldman diffusivities of our DFT code, with the cells pooled. A participation ratio is 1 where all atoms share a mode's energy equally.", "known_error": "They weren't checked against measurements. In four cells of various glasses, VASP's wavenumbers agreed within about 5 cm⁻¹ (root mean square). So small a cell describes the lowest band poorly, and overstates a localised mode's participation ratio.", "columns": ["per cent of the modes", "their mean diffusivity in mm²/s", "per cent of the conductivity at 300 K", "their mean participation ratio at Γ", "per cent of the infrared intensity at Γ, by the Born charges of every cell"], "by_wavenumber_per_cm": {"0 to 50": [2.3, 0.738, 6.8, 0.15, 0.3], "50 to 100": [8.9, 0.465, 16.0, 0.21, 1.4], "100 to 150": [10.1, 0.377, 14.6, 0.27, 3.4], "150 to 200": [8.9, 0.316, 10.4, 0.37, 5.8], "200 to 250": [8.1, 0.286, 8.2, 0.42, 8.3], "250 to 300": [7.7, 0.302, 7.9, 0.4, 10.3], "300 to 350": [7.5, 0.328, 7.9, 0.38, 9.0], "350 to 400": [7.1, 0.347, 7.4, 0.38, 8.4], "400 to 450": [6.5, 0.324, 6.0, 0.36, 7.9], "450 to 500": [5.5, 0.312, 4.5, 0.34, 6.5], "500 to 550": [4.4, 0.29, 3.1, 0.29, 5.6], "550 to 600": [3.9, 0.25, 2.1, 0.22, 4.8], "600 to 650": [3.5, 0.186, 1.3, 0.21, 4.2], "650 to 700": [3.5, 0.186, 1.1, 0.19, 6.2], "700 to 750": [3.8, 0.157, 0.9, 0.17, 6.0], "750 to 800": [3.6, 0.174, 0.9, 0.16, 5.0], "800 to 850": [2.6, 0.189, 0.6, 0.13, 3.8], "850 to 900": [1.6, 0.141, 0.2, 0.06, 2.6], "900 to 950": [0.4, 0.055, 0.0, 0.04, 0.6]}}, "dielectric_response": {"method": "Perturbation theory in r²SCAN+rVV10 by our DFT code, on a shifted 2×2×2 mesh, with the ions' part from the harmonic modes at Γ. One soft mode can dominate that part in a cell, so these are medians over every cell.", "known_error": "These weren't themselves checked against measurements. In 356 oxide cells both constants were a median 2% above those of a method in VASP, whose static constant erred by about 25% against measured oxides. That one was 1.6 to 1.8 times too high for five of nine films with much La or Zr, and only 0.4 to 0.6 of the four highest measured constants, those of Nb₂O₅, SrTa₂O₆, LaLuO₃ and a bismuth borate.", "electronic_dielectric_constant": 3.72, "static_dielectric_constant": 18.3, "mean_born_charges_e": {"Al": 2.72, "Hf": 4.63, "La": 4.05, "O": -2.3}}, "run_times": ["r²SCAN+rVV10 relaxation, perturbation theory with a field and Allen–Feldman sums in our DFT code, 6 runs (96 to 101 atoms): 525 to 663 s each on 16 vCPUs (AMD EPYC)."]}